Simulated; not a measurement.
{"property": "adsorption energy", "adsorbate": "H2O", "adsorbate_name": "water", "adsorbate_formula": "H2O", "surface": "bare Re(0001)", "series": ["Adsorption of the hydrides of C, N, O and F on bare Re(0001), changing the element", "Adsorption of water and the alcohols, ROH, on bare Re(0001), changing the group R", "Adsorption of OHx on bare Re(0001), changing the number of H", "Adsorption of oxidants on bare Re(0001), changing the oxidant", "Adsorption of H2O on the close-packed faces of bare metals, changing the metal"], "definition": "The energy of the slab with one adsorbate, less those of the relaxed clean slab and the free adsorbate, so that a negative one means binding. It has no zero-point, thermal or spin–orbit term.", "method": "Plane-wave PAW DFT, with a dipole correction and Gaussian smearing of 0.2 eV, extrapolated to none. r²SCAN+rVV10 relaxed the slabs at a cutoff of 570 eV with a shifted 2×2 mesh, and their energies are single points with a Γ-centred 3×3 mesh. rev-vdW-DF2, vdW-DF2 and RPBE each relaxed the lowest structure and its references again, with no search of its own (so a looser form may be lower in it) and with the slab scaled to its own lattice, at 510 eV (570 for vdW-DF2). The free adsorbate is in a box, at Γ with 0.01 eV of smearing. The DFT code's cutoffs are the middle of a smooth edge, and its single points have its search for lower electronic states. The slab's runs have no spin.", "slab": "The slab was cut from the bulk crystal, with 4 atomic layers. The lowest 2 are held at the bulk's places. Its cell has 64 Re, and one adsorbate on one side, which is 0.95 per nm².", "search": "The learned potential PET-MAD with D3 and another learned potential proposed poses from 208 starts and 24 further moves. DFT took a few steps in 6 trials, and went on to relax 3. The search was for the whole molecule, and didn't look for its reactions, whose products may lie much lower. Starts were put in contact, so a barrier may lie between the gas and a structure here.", "known_errors": "Against 16 measured energies of NH₃ and small organic molecules on Cu, Ag, Au and Pt, r²SCAN+rVV10 failed our check. It missed them by 0.22 eV on average (31% of their mean), always binding too strongly, and changes between like cases by 0.22 eV (42%). The other methods' errors in the energies were 11% in rev-vdW-DF2, 34% in vdW-DF2 and 55% in RPBE (4 cases). Against the RPA on its own structures, on Cu, Ru, Mo and TiN, r²SCAN+rVV10 bound molecules more strongly by 0.42 eV on average (44%, in 38 cases), and atoms and radicals by 0.45 eV (12%, in 17). rev-vdW-DF2 did so by 21% and 13%. In 70 random cases, two searches that were at least as thorough as this one differed by over 0.05 eV in five (by up to 1.2 eV, or about 50%), and in a sixth only one of them found a minimum with the molecule whole. So a lower structure is missed in a few per cent or more. In 25 cases, 1.3 to 2 times the area moved the energy by 0.02 eV on average (1%), and 0.19 at most. On ten metallic faces two more held layers moved CO's and O's energies by 0.06 eV on average (2%), and by 0.13 at most.", "adsorption_energy_eV": {"r²SCAN+rVV10": -0.71, "rev-vdW-DF2": -0.58, "vdW-DF2": -0.41, "RPBE": -0.21}, "agreement": "The 4 functionals agree on the sign. They span 0.50 eV, or 70% of r²SCAN+rVV10's value.", "in_r²SCAN+rVV10": {"geometry": {"about": "A bond here is a distance within 0.4 Å of the sum of two covalent radii, or 0.3 Å with H.", "binding": "Its O is bonded to 1 Re of the surface.", "bonds_to_the_surface": {"adsorbate O (which had bonds to 2 H) to surface Re": {"ang": [2.32], "bond_index_ICOBI": [0.22]}}, "height_of_its_lowest_O_over_the_outermost_Re_ang": 2.38, "its_most_changed_bonds_free_and_adsorbed_ang": {"O–H": [[0.96, 0.969], [0.96, 0.968]]}, "angles_free_and_adsorbed_deg": {"at its bonded O": [[104.4], [105.8]]}, "largest_move_in_the_slab_but_for_H_ang": {"Re": 0.06}, "shortest_distance_to_its_periodic_images_ang": 9.46}, "parts_of_the_energy_eV": {"straining_the_slab": 0.04, "straining_the_adsorbate": 0.01, "joining_the_two_in_those_shapes": -0.76}, "rVV10's_term_within_the_whole_eV": -0.16, "bader_charges_e": {"net_on_the_adsorbate's_atoms": 0.02, "at_its_closest_bonds_before_and_after": {"adsorbate O (which had bonds to 2 H)": [-1.14, -1.18], "surface Re": [-0.08, 0.12]}}, "dipole_of_the_free_adsorbate_debye": 1.84, "work_function_clean_and_covered_eV": [5.11, 4.59], "d_band_centre_of_the_clean_site_from_the_fermi_level_eV": {"Re": -0.39}, "vibrations": {"about": "Harmonic and unscaled. The slab is fixed. Modes against the surface are rough, and those under 100 cm⁻¹ aren't listed.", "free_per_cm": [3914, 3808, 1639], "adsorbed_per_cm": [3760, 3658, 1592, 546, 502, 257, 110, 108], "change_of_zero_point_energy_on_adsorption_eV": 0.08}, "structure": {"about": "In Å, from the slab's nearest atom, with z along the outward normal.", "cell_ang": [[11.006, 0.0, 0.0], [-5.503, 9.532, 0.0], [0.0, 0.0, 24.0]], "adsorbate": ["O 0.02 -0.01 2.32", "H -0.02 0.93 2.58", "H -0.82 -0.39 2.59"], "nearest_atoms_of_the_slab": ["Re 0.00 0.00 0.00", "Re -2.77 0.00 -0.07", "Re -1.38 2.40 -0.07", "Re 1.39 2.40 -0.07", "Re -1.38 -2.40 -0.07", "Re 2.77 0.00 -0.07", "Re 1.38 -2.40 -0.07", "Re 0.00 4.76 -0.05", "Re -4.12 -2.38 -0.05", "Re 1.37 0.79 -2.14"]}}, "as_the_other_functionals_relaxed_it": {"rev-vdW-DF2": {"lattice_longer_by_percent": 0.5, "bond_from_its_O_to_Re_ang": 2.34}, "vdW-DF2": {"lattice_longer_by_percent": 3.0, "bond_from_its_O_to_Re_ang": 2.48}, "RPBE": {"lattice_longer_by_percent": 1.2, "bond_from_its_O_to_Re_ang": 2.46}}, "orbital_levels_from_the_vacuum_eV": {"about": "An empty level within 1.2 eV of the vacuum is left out.", "r²SCAN+rVV10": {"free_adsorbate": {"highest_filled": -7.59}}}, "runs_below": "They are those on the slab with its adsorbate, and any that ran out of memory. The references' had like inputs, and are left out with their warnings. The first steps were stopped after six on purpose, which the DFT code can call a failure.", "run_times": ["relaxations with a learned potential, and not DFT (67 atoms): 13 s on one shared H100.", "search for poses with the learned potential PET-MAD-S 1.6.0 and D3 (67 atoms): 290 s on 16 vCPUs (AMD EPYC).", "r²SCAN+rVV10 first steps from several poses in the DFT code, 2 runs (67 atoms): 321 to 612 s each on 8 vCPUs (AMD EPYC).", "r²SCAN+rVV10 relaxation, 2 runs (67 atoms): 50 to 138 s each on 8 vCPUs (AMD EPYC).", "r²SCAN+rVV10 forces at displaced structures, for vibrations, in the DFT code (67 atoms): 907 s on 8 vCPUs (AMD EPYC).", "r²SCAN+rVV10 single point, 2 runs (67 atoms): 243 to 589 s each on 8 vCPUs (AMD EPYC, Intel Xeon).", "rev-vdW-DF2 relaxation (67 atoms): 111 s on 8 vCPUs (AMD EPYC).", "rev-vdW-DF2 single point (67 atoms): 223 s on 8 vCPUs (Intel Xeon).", "vdW-DF2 relaxation (67 atoms): 189 s on 8 vCPUs (AMD EPYC).", "vdW-DF2 single point (67 atoms): 79 s on 8 vCPUs (AMD EPYC).", "RPBE relaxation (67 atoms): 137 s on 8 vCPUs (AMD EPYC).", "RPBE single point (67 atoms): 67 s on 8 vCPUs (AMD EPYC)."]}